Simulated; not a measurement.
{"formula": "Cd6RhO8", "space_group": "Fm-3m", "property": "magnetic ground state among collinear orders", "method": {"name": "r²SCAN", "program": "dft", "known_error": "On oxides and halides that come out as metals without a U in our tests, it told rightly whether a magnet has a net moment or is an antiferromagnet in 25 of 44, and gave moments to 32 of 38 that have no magnetic order. Its competing phases and elements may have used any of our builds. Put on one zero, their energies agreed within 0.13 meV per atom in nine of ten, but about one magnetic run in fifty ended in another state."}, "notes": ["The moments are spins alone, and a site's is that within a sphere whose radius is about 0.4 of its atom's shortest bond. That holds only a third to three quarters of a 4d or 5d ion's spin.", "A label such as O1 counts that element's sites, in the structure's order.", "Without a U, r²SCAN can turn an insulating oxide or halide with moments into a metal.", "r²SCAN can give a metal moments that are too large, or that the real one lacks, and can choose the wrong order."], "caution": "Some of these results are doubtful; see the notes after them.", "structure": {"cell": {"a": 9.31}, "sites": [["Cd", "24d", 0, 0.25, 0.25], ["Rh", "4a", 0, 0, 0], ["O", "8c", 0.25, 0.25, 0.25], ["O", "24e", 0.2165, 0, 0]], "relaxed_in": "r²SCAN", "starting_structure": "a calculated one from the Open Quantum Materials Database"}, "values": {"magnetic_order": "ferromagnetic", "kind_of_order_is_decided_in_this_method": true, "net_moment_μB_per_formula_unit": 1.0, "magnetisation_T": 0.058, "site_moments_μB": {"Rh": 0.53, "O1": 0.05, "O2": [0.05, 0.0]}, "spin_polarisation_at_fermi_level_percent": -95, "whole_band_gap_of_the_insulating_spin_eV": 0.26, "list_of_orders_from_another_structure_or_filling": [{"order": "parallel spins", "energy_meV_per_magnetic_atom": 0}, {"order": "spins opposed in 2/3 of the Rh–Rh pairs at 6.58 Å", "energy_meV_per_magnetic_atom": 7.9}]}, "ground_state": {"method": "r²SCAN", "program": "dft", "energy_above_hull_meV_per_atom": 30}, "notes_on_the_results": {"notes": ["By their coarse meshes of k-points, the list's energies can be several meV off.", "The runs in the list of orders had another structure, spin state or filling of the orbitals than the ground state, so their energies don't measure the coupling of its spins.", "The polarisation is averaged over about 0.1 eV, and is negative since it favours the minority spin.", "This is the lowest state found from 12 collinear starts. The list's distances and energies, per Rh, are from rougher runs with fewer k-points, on one structure close to the final one. With the two compared states relaxed and with the full k-points, the best other state (spins opposed in 1/3 of the pairs at 6.58 Å) lies 4.5 meV per Rh higher. The list leaves out further states, from +16.3 up.", "Parallel spins gain 21 meV per Rh on leaving the crystal's symmetry, under which the electrons share a degenerate level's orbitals equally. That comes from filling some of those orbitals rather than others, together with the distortion, and mostly from the filling if the atoms hardly move.", "A distortion to a lower symmetry shifts atoms by up to 0.03 Å, which is averaged out in the structure that is given. Before that averaging, Rh has 6 O (4 at 2.00 and 2 at 2.04 Å).", "It is a half-metal, with its gap in the majority spin. The polarisation's average reaches an edge of that gap, so the polarisation isn't a half-metal's 100% in the other spin, and the crystal may only be near one.", "The ground state leaves out spin–orbit coupling, which is strong on Rh, and can change or remove the moments, and with them the order and any gap."]}}